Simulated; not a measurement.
{"material": "amorphous In₁₄Ge₁₁Te₇₅", "nominal_atomic_percent": {"Ge": 11.0, "In": 14.0, "Te": 75.0}, "how_its_cells_were_made": "A learned potential (a NEP) cooled 6 melts of about 100 atoms (starting temperature 1200 K) at 0.7 K/ps, under 0.3 GPa, and another, PET-MAD, annealed them. VASP, in r²SCAN+rVV10 without spin, then relaxed each glass's atoms and volume at 0 K. The melts were cooled under a load, which was chosen to bring six trial glasses near their measured densities. So fast a quench leaves more disorder than a real glass has, and the composition may really crystallise or unmix.", "cell": "Number 1 of 6. One cell's values scatter about the glass's.", "atoms_in_the_cell": {"Ge": 11, "In": 14, "Te": 75}, "structure": {"method": "A learned potential's quench, last relaxed in r²SCAN+rVV10 by our DFT code.", "cubic_cell_side_angstrom": 15.231, "positions_angstrom": {"Ge": [[7.63, 5.57, 8.61], [3.28, 11.99, 2.95], [2.89, 11.71, 5.42], [12.33, 11.35, 9.72], [3.2, 4.89, 1.19], [13.66, 9.54, 13.03], [6.01, 8.72, 11.82], [8.59, 11.44, 12.65], [10.11, 7.79, 5.97], [0.44, 3.77, 5.14], [1.7, 6.4, 8.28]], "In": [[10.59, 3.44, 13.32], [14.39, 1.62, 9.9], [9.2, 0.04, 14.15], [11.33, 7.31, 2.44], [9.56, 14.88, 10.51], [6.29, 2.39, 8.65], [8.58, 1.06, 5.45], [6.73, 12.7, 5.25], [9.89, 8.87, 10.0], [3.33, 10.88, 14.37], [1.6, 0.21, 4.22], [5.61, 7.47, 0.65], [2.17, 2.14, 11.8], [0.45, 13.27, 10.98]], "Te": [[1.67, 2.86, 0.39], [1.81, 6.34, 2.85], [0.96, 4.4, 12.95], [7.32, 10.45, 10.34], [3.72, 7.83, 10.99], [5.7, 5.82, 4.43], [6.34, 2.44, 12.41], [12.2, 0.23, 8.65], [11.02, 12.5, 11.67], [11.6, 9.57, 14.62], [11.75, 2.58, 2.69], [1.31, 9.64, 5.62], [3.75, 6.21, 14.26], [3.82, 1.74, 14.14], [8.05, 2.72, 14.64], [3.16, 12.59, 10.71], [4.5, 8.06, 3.21], [14.67, 12.21, 4.1], [9.59, 7.75, 12.66], [10.42, 10.89, 8.03], [15.1, 0.41, 12.39], [12.57, 3.61, 0.16], [7.42, 13.92, 12.35], [6.07, 0.72, 2.28], [14.18, 12.83, 8.64], [12.6, 13.19, 15.1], [8.22, 14.35, 7.88], [10.72, 14.3, 5.62], [2.25, 9.0, 8.23], [5.92, 11.45, 2.65], [3.47, 13.46, 13.32], [13.62, 8.46, 3.59], [8.71, 1.81, 2.63], [3.84, 5.04, 7.67], [10.88, 2.74, 8.34], [13.25, 4.26, 9.56], [1.82, 1.75, 9.06], [10.18, 6.54, 8.29], [14.77, 4.64, 2.84], [11.97, 3.37, 5.52], [1.94, 13.87, 6.52], [9.24, 9.06, 1.68], [14.53, 15.07, 0.59], [13.2, 10.9, 1.99], [5.67, 0.14, 5.17], [2.1, 10.15, 1.53], [6.55, 13.49, 0.9], [10.1, 13.63, 0.96], [12.18, 9.45, 5.9], [0.32, 5.87, 10.57], [7.97, 9.27, 6.04], [5.02, 11.18, 6.84], [15.07, 11.75, 13.32], [11.38, 0.86, 12.56], [12.37, 6.53, 15.2], [1.83, 9.67, 12.22], [9.33, 12.33, 4.33], [0.29, 7.96, 13.96], [2.75, 2.71, 4.73], [4.75, 4.21, 10.21], [5.53, 4.12, 2.13], [5.47, 14.97, 8.28], [6.02, 9.87, 14.23], [11.4, 5.57, 11.61], [13.23, 9.01, 10.44], [15.22, 6.07, 6.37], [8.5, 2.47, 10.46], [14.25, 1.88, 6.22], [2.95, 14.36, 2.0], [7.47, 3.59, 6.41], [6.19, 7.41, 7.19], [14.05, 14.86, 3.32], [9.99, 5.77, 4.35], [7.3, 6.45, 11.66], [8.25, 6.65, 0.73]]}}, "density": {"method": "The volume that VASP's r²SCAN+rVV10 gave after the learned potential's quench.", "known_error": "It was about 4% under the measured density in 32 chalcogenide glasses and films.", "g_per_cm3": 5.63}, "thermal_conductivity": {"method": "Calculated by the harmonic theory of Allen and Feldman, in r²SCAN+rVV10 without spin, by our plane-wave PAW DFT code. That relaxed the cell's atoms again at its volume, to 0.003 eV/Å, and found its force constants by perturbation theory, at 300 eV and Γ. They were interpolated to 4×4×4 wavevectors. The long-ranged forces of the Born charges are left out in this cell, where the filled and empty levels at that k-point, which may be a defect's, lie within 0.5 eV, and the levels there are smeared by 0.05 eV. A mode's diffusivity sums its couplings to the others by the heat flux, and we gave that sum's delta function a Gaussian's standard deviation of 0.27 meV, which is four spacings of the lower half of the modes. The modes have Bose–Einstein statistics, and the structure is frozen at every temperature. Anharmonicity, the long free paths of sound waves, any electrons' heat and a film's interfaces are left out.", "known_error": "It usually reads low, and it failed its check on changes. For about 35 chalcogenide glasses and films at room temperature, it gave a median of about 0.75 of the measured value, and 0.6 to 1.15 for eight in ten. Most bulk selenides read about 0.7, as did Ge₂Sb₂Te₅, the best-measured film, while one laboratory's films and two Te-rich glasses mostly read high. It followed the changes among bulk Ge–Ga–Se glasses, but among like tellurides it did worse than assuming none. Other temperatures are unchecked, and many such glasses soften or crystallise below 600 K.", "at_300_k_w_per_m_k": 0.125, "along_x_y_and_z_at_300_k_w_per_m_k": [0.126, 0.118, 0.133], "by_temperature_w_per_m_k": {"100 K": 0.119, "150 K": 0.123, "200 K": 0.124, "250 K": 0.125, "300 K": 0.125, "400 K": 0.126, "500 K": 0.126, "600 K": 0.126}}, "run_times": ["r²SCAN+rVV10 relaxation, perturbation theory and Allen–Feldman sums in our DFT code (100 atoms): 2,934 s on 16 vCPUs (AMD EPYC)."]}